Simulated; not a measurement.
{"formula": "Cs3TlU2Te6", "space_group": "C2/m", "property": "band gap", "method": {"name": "HSE06, without phonons or spin–orbit coupling", "program": "dft", "known_error": "We have no test on such magnets, and in our tests on four magnetic dioxides of actinides HSE06 missed the measured gap by 0.3 eV on average."}, "notes": ["Spin–orbit coupling, which is left out, may narrow this gap.", "In our tests on 202 insulators with thallium, it took 0.15 eV off the gap in the median, and up to 1.0.", "HSE06's band edges were sought on its k-mesh, at points where the ground state's bands lie at or near their edges, and where its own levels pointed to a narrower gap. So a place that symmetry doesn't fix is usually taken from those bands, and is only rough.", "HSE06 with spin–orbit coupling isn't set up here for magnets.", "Coordinates of k are in the reciprocal axes of the conventional cell.", "The remaining notes are on the crystal's structure and ground state.", "A partly filled 5f shell has several states in r²SCAN, and a calculation can end in one that is up to 0.1 eV per atom above the lowest, with another gap and another ranking of the magnetic orders. In our tests, r²SCAN's volumes for metals with moments on uranium ran from 4% too small to 7% too large.", "DFT can miss strong correlation in the 5f bands of uranium, so the real states at the Fermi level may be quite different.", "The ground state's two gaps alone don't show whether spin–orbit coupling has inverted the bands.", "r²SCAN+rVV10 can give a metal moments that are too large, or that the real one lacks, and can choose the wrong order."], "caution": "Some of these results are doubtful; see the notes after them.", "values": {"band_gap_eV": 1.4, "gap_type": "direct", "valence_top_at": "near k = (0.25, 0, −0.14)", "conduction_bottom_at": "near k = (0.25, 0, −0.14)", "least_direct_gap_eV": 1.4, "band_gap_with_spin_orbit_eV": null}, "structure": {"cell": {"a": 8.103, "b": 13.928, "c": 9.158, "beta": 106.73}, "sites": [["Cs", "2a", 0, 0, 0], ["Cs", "4g", 0, 0.3488, 0], ["Tl", "2d", 0, 0.5, 0.5], ["U", "4h", 0, 0.1683, 0.5], ["Te", "4i", 0.1998, 0, 0.6886], ["Te", "8j", 0.2488, 0.3175, 0.6976]], "relaxed_in": "r²SCAN+rVV10", "starting_structure": "a calculated one from the Alexandria database"}, "ground_state": {"method": "r²SCAN+rVV10", "program": "dft", "energy_above_hull_meV_per_atom": 0, "band_gap_eV": 0.0, "band_gap_with_spin_orbit_eV": 0.07, "magnetic_order": "ferromagnetic", "kind_of_order_is_decided_in_this_method": false}, "notes_on_the_results": {"notes": ["Both edges belong to the majority spin.", "The conduction bands are as low at a point near k = (0.17, 0.5, −0.33), to within 0.01 eV.", "HSE06's state is the lower of two that were found with the d or f orbitals filled differently, by 9 meV per atom.", "The structure was relaxed as a metal's, since r²SCAN+rVV10 leaves it no gap.", "The remaining notes are on the crystal's structure and ground state.", "The ground state's moments on uranium are the spins alone, without the orbital moments that spin–orbit coupling brings. The real moments on uranium, and their order, may be quite different, and in many such metals they vanish.", "The magnetic order is undecided, since the lowest states are too close to rank with confidence.", "The ground state's bands, in r²SCAN+rVV10, touch or overlap only slightly, and that functional can close a real gap."]}, "run_times": {"this_property": ["HSE06 single point with band energies, 2 runs (12 atoms, 36 k-points, bands at 9 k-points, spin-polarised): 15 to 17 min each on 32 vCPUs.", "PBEsol+U single point, 6 runs (12 atoms, 8 k-points, spin-polarised): 25 s to 6.4 min each on 4 vCPUs, summing to 19 min.", "PBEsol+U search for the lowest filling of the orbitals (12 atoms, 8 k-points, spin-polarised, light settings): 96 s on 4 vCPUs (Intel Xeon).", "Together these used 18 vCPU-hours."]}}